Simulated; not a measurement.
{"formula": "MnCo4Ga3", "space_group": "Pmmm", "property": "electric field gradients and quadrupole couplings", "method": {"name": "r²SCAN", "program": "dft", "known_error": "In our tests on 74 crystals, none a known magnet or with a U, 83 quadrupole couplings lay typically 10% from the measured ones, but small ones can be far off, and in four salts with nearly degenerate d orbitals Fe's Mössbauer splittings were mostly 1.6 to 3 times too large."}, "notes": ["The gradients are for atoms at rest. Vzz is the tensor's principal value of largest size. A coupling is the size of eQVzz/h, for the isotope's tabulated quadrupole moment Q (Stone, IAEA, INDC(NDS)-0833, 2021). A site's number counts its element's sites in the structure's order.", "The gradients are those of the magnetic state, whose order, uneven filling of the orbitals or slight distortion can give a site a gradient or an asymmetry that the structure's symmetry forbids. Where it makes a site's atoms differ, the largest is given. An NQR line leaves out the hyperfine field of that order, which would split it.", "The remaining notes are on the crystal's structure and ground state.", "r²SCAN puts the magnetic metals Cr, Fe and Co too low in energy beside many of their compounds, so one that has been made can seem unstable, most of all where that element is among its competing phases.", "r²SCAN can give a metal moments that are too large, or that the real one lacks, and can choose the wrong order."], "caution": "Some of these results are doubtful; see the notes after them.", "structure": {"cell": {"a": 2.946, "b": 3.997, "c": 7.98}, "sites": [["Mn", "1a", 0, 0, 0], ["Co", "1f", 0.5, 0.5, 0], ["Co", "1h", 0.5, 0.5, 0.5], ["Co", "2s", 0.5, 0, 0.255], ["Ga", "1c", 0, 0, 0.5], ["Ga", "2r", 0, 0.5, 0.2424]], "relaxed_in": "r²SCAN", "starting_structure": "a calculated one from the Alexandria database"}, "values": {"sites": {"Mn": {"Vzz_1e21_V_per_m2": -1.97, "asymmetry": 0.27, "isotope": "55Mn", "quadrupole_coupling_size_MHz": 15.8, "highest_NQR_line_MHz": 4.66}, "Co1": {"Vzz_1e21_V_per_m2": -1.25, "asymmetry": 0.27, "isotope": "59Co", "quadrupole_coupling_size_MHz": 12.7, "highest_NQR_line_MHz": 2.71}, "Co2": {"Vzz_1e21_V_per_m2": 3.65, "asymmetry": 0.55, "isotope": "59Co", "quadrupole_coupling_size_MHz": 37.1, "highest_NQR_line_MHz": 7.7}, "Co3": {"Vzz_1e21_V_per_m2": 1.15, "asymmetry": 0.73, "isotope": "59Co", "quadrupole_coupling_size_MHz": 11.7, "highest_NQR_line_MHz": 2.37}, "Ga1": {"Vzz_1e21_V_per_m2": -1.26, "asymmetry": 0.87, "Vzz_axis": "along a", "isotope": "69Ga", "quadrupole_coupling_size_MHz": 5.2, "highest_NQR_line_MHz": 2.91}, "Ga2": {"Vzz_1e21_V_per_m2": 1.4, "asymmetry": 0.24, "Vzz_axis": "along a", "isotope": "69Ga", "quadrupole_coupling_size_MHz": 5.8, "highest_NQR_line_MHz": 2.93}}}, "ground_state": {"method": "r²SCAN", "program": "dft", "energy_above_hull_meV_per_atom": 8, "magnetic_order": "ferrimagnetic"}, "notes_on_the_results": {"notes": ["By Löwdin's projections, Ga1's p orbital along the axis of Vzz holds 0.86 electrons, and the two across it 0.82 each on average; Ga2's p orbital along the axis of Vzz holds 0.81 electrons, and the two across it 0.89 each on average. These counts move charge from anions to cations, so they compare only between sites with like neighbours, and to about 0.03 electron. In our tests an imbalance of under 0.2 electron followed the gradient poorly.", "At Mn, Co1, Co2 and Co3, a coarser mesh of k-points may change the gradient by up to a quarter, or by 0.04 × 10²¹ V/m² where it is small.", "Where the asymmetry is near 1, Vzz's sign and axis say little.", "The remaining notes are on the crystal's structure and ground state.", "The crystal lies 8 meV per atom above another structure of this formula, one built by analogy with a form of NbCo₄Ga₃, in space group R-3m."]}, "run_times": {"this_property": ["r²SCAN single point with electric field gradients, 2 runs (8 atoms, spin-polarised): 68 s (1,980 k-points) and 1.9 min (4,200 k-points) on 16 vCPUs (AMD EPYC).", "r²SCAN single point (8 atoms, 936 k-points, spin-polarised): 34 s on 16 vCPUs (AMD EPYC).", "Together these used 58 vCPU-minutes."]}}